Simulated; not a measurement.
{"formula": "Rb2CuVS4", "space_group": "Fddd", "property": "the gap in a hybrid made for molecules, with unscreened exchange at long range", "method": {"name": "a long-range corrected hybrid, starting from the crystal as relaxed in r²SCAN+rVV10", "program": "dft", "settings": {"hybrid": "LC-wPBE"}, "run_in": "LC-ωPBE", "as_run": ["The DFT code calculated the crystal as relaxed in r²SCAN+rVV10, with no atom moved, in LC-ωPBE, which has no exact exchange at short range and 100% at long range, on PBE."], "in_general": "CAM-B3LYP (Yanai et al., 2004) and LC-ωPBE (Vydrov and Scuseria, 2006) lack a crystal's screening. Spin–orbit coupling and zero-point motion are left out. Allowing for those, in our tests CAM-B3LYP's gaps were 1 to 3 eV too wide in semiconductors and main-group oxides, and LC-ωPBE's 4 to 5, reaching 5 and 7 with partly filled d shells. CAM-B3LYP was within about 1 eV in alkali halides and alkaline-earth fluorides. The DFT code gives the levels and the moments. Our own scripts find the band edges, taking levels between the k-mesh's points from a like hybrid of shorter range."}, "notes": ["The DFT code calculated the crystal as relaxed in r²SCAN+rVV10, with no atom moved, in LC-ωPBE, which has no exact exchange at short range and 100% at long range, on PBE."], "structure": {"origin_choice": 2, "cell": {"a": 5.405, "b": 13.221, "c": 23.186}, "sites": [["Rb", "16g", 0.125, 0.125, 0.4462], ["Cu", "8a", 0.125, 0.125, 0.125], ["V", "8b", 0.125, 0.125, 0.625], ["S", "32h", 0.1073, 0.2801, 0.9286]], "relaxed_in": "r²SCAN+rVV10", "starting_structure": "a measured one from the Crystallography Open Database"}, "values": {"band_gap_by_LC-ωPBE_in_eV": 7.14}, "notes_on_the_results": {"notes": ["Band gap (LC-ωPBE): 7.14 eV, indirect, from a point near k = (0.51, 0, 0.26) to a point near k = (0, 0, 0.5). The least direct gap is 7.38 eV, at a point near k = (0.47, 0, 0). r²SCAN+rVV10's own gap is 1.45 eV, and its least direct gap is 1.74 eV. Here k is in the reciprocal axes of the conventional cell."]}, "run_times": {"this_calculation": ["LC-ωPBE single point (16 atoms, 40 k-points): 94 s on 32 vCPUs (Intel Xeon).", "The DFT code, double-range-separated hybrid single point with band energies (16 atoms, 40 k-points, bands at 3 k-points): 1.9 min on 32 vCPUs (AMD EPYC).", "Together these used 1.8 vCPU-hours."]}}